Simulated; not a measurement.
{"step": "SiHF* → SiF* + H*", "face": "Mo₅Si₃(110)", "about": "Part of a network of reactions for the thermal atomic layer deposition of Mo5Si3 on itself. The slab was cut from the crystal at rev-vdW-DF2's lattice (a = 9.661, c = 4.905 Å), and is 6.8 Å thick, with its lowest 39% of atoms held and Si outermost. In rev-vdW-DF2 it had the lowest surface energy of 18 endings of 3 low-index faces that aren't polar, each in its smallest cell, at chemical potentials midway between those of the film's equilibria with its two neighbouring solids. In rev-vdW-DF2's tests of this slab with Cl, CO and an adatom, a finer k-mesh than the energies' moved an energy of adsorption by up to 0.01 eV (0.7%), a wider cell (where the site was the same) by 0.010 eV (0.5%), and more held layers by 0.11 eV (5.8%), where the percentages are of those energies' mean size.", "method": "Plane-wave PAW DFT in our DFT code. rev-vdW-DF2 made the structures and vibrations, from starts that learned potentials proposed, and r²SCAN+rVV10, optB88-vdW and RPBE are single points on those structures. optB88-vdW is close kin to rev-vdW-DF2, so their agreement shows little, and RPBE has no dispersion, so it binds large fragments too weakly. A star marks what is adsorbed. Each fragment is alone in its cell on a clean face, where a film that grows is crowded and rough. Energies are electronic, with no zero-point energy unless they say so. The slab is Mo30Si24, with its lowest 21 atoms held, in a cell of 1.01 nm² by 22.5 Å, with a dipole correction. Its k-mesh is 2×2 shifted for structures and 3×3 for energies, which are extrapolated from a Gaussian smearing of 0.2 eV. Each energy had a search for lower electronic states. rev-vdW-DF2's also tested for a magnet, and the other methods have spin only where it found one. Wavenumbers are with the slab held still, so by the reduced mass the stretch of a bond to one of its atoms is too low, by up to about half where that atom is much the lighter. Reactants and products are each at their lowest found, and apart, from runs that aren't among those timed here. Atoms count as bonded within 1.22 times the sum of their covalent radii plus 0.1 Å, and hollows of different stacking aren't told apart.", "search": "The learned potential PET-MAD began 18 scans and 40 guesses with the bonds half made, and refined the lowest, which it also tried at 24 other places. Another learned potential climbed from 32 copies of the lowest tops. DFT tried 3 of the lowest paths, and a lower one may exist. Moves between sites and conformers are taken to be faster than the step. One calculator jumped between all these structures, which is the likely cause of any warning on its trajectory's energy.", "known_errors": ["Against 15 barriers of small molecules on Ru, Rh, Ir and NiAl, derived from measurements (three are those of functionals that match molecular beams, one of them RPBE), the mean absolute error was 0.41 eV (46% of the mean size) in rev-vdW-DF2, 0.50 (55%) in r²SCAN+rVV10, 0.35 (39%) in optB88-vdW and 0.16 (18%) in RPBE. On average rev-vdW-DF2 put the 7 from the gas 0.56 eV (77%) too low, the 5 splittings on the surface 0.29 eV (31%) too low and the 3 recombinations 0.28 eV (22%) too high. In rev-vdW-DF2, 29 differences between them of over 0.2 eV (0.87 on average) were 58% off, and 86% had the right sign. So rev-vdW-DF2 missed our pass mark (0.2 eV and 25%, with differences under 50% off and 85% right in sign). RPBE met it. Trends between faces are barely tested. No measured case had a halogen, a precursor or a large ligand, or was on Mo or a silicide.", "A random 162 steps were searched again on PET-MAD alone, about three times as hard and from another seed. In rev-vdW-DF2 its top was over 0.1 eV lower (about 14% of a typical barrier) in 24, and that much higher in 11. Only 10 of the lower ones were converged saddles that lead to the products, and those were at most 0.5 eV lower.", "As a test of the program alone, VASP made r²SCAN+rVV10 single points on the same structures for 1099 steps of smaller fragments without spin. Its barriers differed from our DFT code's by a mean 0.004 eV (0.6% of their mean size), and by at most 0.03."], "outcome": "The top is a saddle that was converged on DFT's forces, with a negative curvature along its mode. DFT relaxations from its two sides gave the structures before and after it. Those could stop at 0.05 eV/Å, so either may be a shelf and no true minimum.", "top_above_the_reactants_eV": {"rev-vdW-DF2": 0.58, "r²SCAN+rVV10": 0.46, "optB88-vdW": 0.65, "RPBE": 0.49, "range": "0.19 eV, 35% of their mean size (0.19 eV without RPBE)"}, "reaction_energy_eV": {"rev-vdW-DF2": -0.2, "r²SCAN+rVV10": -0.24, "optB88-vdW": -0.14, "RPBE": -0.17, "range": "0.10 eV, 53% of their mean size (0.10 eV without RPBE)", "signs": "agree"}, "rates": {"about": "By transition-state theory, at kT/h over the highest in free energy of the top and the two sides, with no tunnelling, diffusion or count of equivalent paths. Where two fragments meet, a constant is per site, and is to be multiplied by both coverages. The adsorbate's atoms vibrate harmonically on a rigid slab, with imaginary modes and those under 50 cm⁻¹ raised to that, which understates the entropy of what is loosely bound.", "°C": [200, 300, 400], "forward": {"rev-vdW-DF2_zero_point_change_to_the_top_eV": -0.06, "rev-vdW-DF2_prefactor_over_the_top_at_300_°C_per_s": "2.2e+12", "log10_rate_constant_per_s": {"rev-vdW-DF2": [6.7, 7.7, 8.4], "r²SCAN+rVV10": [8.0, 8.8, 9.3], "optB88-vdW": [5.9, 7.1, 7.9], "RPBE": [7.7, 8.5, 9.1], "range": [2.1, 1.7, 1.4], "range_without_RPBE": [2.1, 1.7, 1.4]}}, "backward": {"rev-vdW-DF2_zero_point_change_to_the_top_eV": -0.04, "rev-vdW-DF2_prefactor_over_the_top_at_300_°C_per_s": "3.2e+12", "log10_rate_constant_per_s": {"rev-vdW-DF2": [4.6, 6.0, 7.0], "r²SCAN+rVV10": [5.4, 6.7, 7.6], "optB88-vdW": [4.4, 5.8, 6.9], "RPBE": [5.8, 7.0, 7.9], "range": [1.4, 1.2, 1.0], "range_without_RPBE": [1.0, 0.9, 0.7]}}}, "in_rev-vdW-DF2": {"apart": {"SiHF*": "Si to 2 Mo", "SiF*": "Si to 2 Mo and 1 Si", "H*": "H to 2 Mo"}, "along_the_path": {"before": {"eV_against_the_top_on_the_structures_mesh": -0.01, "parting_Si2–H3_Å": 1.73, "bonded": "Si to 1 Mo and 2 Si; H to 1 Mo"}, "top": {"eV_against_the_top_on_the_structures_mesh": 0.0, "parting_Si2–H3_Å": 1.92, "bonded": "Si to 1 Mo and 2 Si; H to 1 Mo"}, "after": {"eV_against_the_top_on_the_structures_mesh": -0.11, "parting_Si2–H3_Å": 2.52, "bonded": "Si to 1 Mo and 2 Si; H to 2 Mo"}}, "at_the_top": {"bonds_to_the_slab_Å": {"Si2–Si(s)": [2.28, 2.28], "Si2–Mo(s)": [2.5], "H3–Mo(s)": [1.8]}, "own_bonds_Å": {"F1–Si2": 1.6}, "bader_charge_e": -0.3, "bader_charges_e": {"F1": -0.85, "Si2": 0.9, "H3": -0.35}, "work_function_eV": {"clean": 4.92, "with_it": 4.95}, "d_band_centre_of_the_bonded_atoms_when_clean_eV": -0.32, "largest_move_of_a_slab_atom_Å": 0.21, "wavenumbers_cm-1": "315i 97 140 259 298 301 506 879 1620", "structure_Å": "F1 0.00 0.00 2.90; Si2 0.38 0.41 1.39; H3 -0.83 -0.90 0.68; Mo(s) -0.27 -0.29 -0.91; Si(s) 0.27 2.28 0.10; Si(s) 2.25 0.44 0.10"}}, "run_times": ["a search for a fragment's poses with the learned potential PET-MAD (57 atoms): 118 s on 16 vCPUs (AMD EPYC).", "a search for a step's saddles with the learned potential PET-MAD (57 atoms): 516 s on 16 vCPUs (AMD EPYC).", "rev-vdW-DF2 search for a saddle and its ends in our DFT code, with the learned potential PET-MAD choosing the steps (57 atoms): 695 s on 16 vCPUs (Intel Xeon).", "rev-vdW-DF2 relaxation of a slab in our DFT code (54 atoms): 20 s on 16 vCPUs (AMD EPYC).", "rev-vdW-DF2 single point on a slab in our DFT code, with a search for lower electronic states, 3 runs (54 to 57 atoms): 14 to 141 s each on 16 vCPUs (AMD EPYC, Intel Xeon).", "r²SCAN+rVV10 single point on a slab in our DFT code, with a search for lower electronic states, 2 runs (54 to 57 atoms): 105 to 164 s each on 16 vCPUs (Intel Xeon).", "optB88-vdW single point on a slab in our DFT code, with a search for lower electronic states, 2 runs (54 to 57 atoms): 19 to 53 s each on 16 vCPUs (AMD EPYC, Intel Xeon).", "RPBE single point on a slab in our DFT code, with a search for lower electronic states, 2 runs (54 to 57 atoms): 16 to 24 s each on 16 vCPUs (AMD EPYC).", "searches for saddles and their ends with a learned potential, and not DFT (57 atoms): 25 s on one shared H100.", "rev-vdW-DF2 force constants of an adsorbate by finite differences in our DFT code (57 atoms): 255 s on 16 vCPUs (Intel Xeon)."]}